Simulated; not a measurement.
{"formula": "KFe(HSO4)(SO4)·2H2O", "space_group": "P1", "property": "magnetic ground state among collinear orders", "method": {"name": "r²SCAN+U (U = 2.5 eV on Fe)", "program": "dft", "known_error": "On oxides and halides with a U in our tests, it told rightly whether a magnet has a net moment or is an antiferromagnet in 158 of 184, missed measured ordered moments by 0.3 μB on average, and gave an order to 10 of 11 that really have none. Its competing phases and elements may have used any of our builds. Put on one zero, their energies agreed within 0.13 meV per atom in nine of ten, but about one magnetic run in fifty ended in another state."}, "notes": ["The moments are spins alone, and a site's is that within a sphere whose radius is about 0.4 of its atom's shortest bond.", "In our tests on oxides, the gap in r²SCAN with a U missed measured ones by 0.5 eV on average, and was about as often too wide as too narrow."], "caution": "Some of these results are doubtful; see the notes after them.", "values": {"magnetic_order": "ferromagnetic", "kind_of_order_is_decided_in_this_method": false, "net_moment_μB_per_formula_unit": 4.0, "magnetisation_T": 0.22, "site_moments_μB": {"Fe": 3.5}}, "structure": {"cell": {"a": 4.579, "b": 5.851, "c": 8.225, "alpha": 103.21, "beta": 99.07, "gamma": 96.22}, "sites": [["K", "1a", 0.0173, 0.0017, -0.0016], ["Fe", "1a", 0.9982, 0.0003, 0.5082], ["H", "1a", 0.0602, 0.654, 0.6771], ["H", "1a", 0.3814, 0.7184, 0.6406], ["H", "1a", 0.4909, 0.5264, 0.0174], ["H", "1a", 0.6068, 0.2682, 0.3861], ["H", "1a", 0.9131, 0.3367, 0.3345], ["S", "1a", 0.3794, 0.6762, 0.2626], ["S", "1a", 0.606, 0.316, 0.7503], ["O", "1a", 0.1957, 0.7786, 0.6534], ["O", "1a", 0.2033, 0.8713, 0.2956], ["O", "1a", 0.2065, 0.4419, 0.2319], ["O", "1a", 0.3531, 0.2811, 0.605], ["O", "1a", 0.4857, 0.6957, 0.0956], ["O", "1a", 0.4938, 0.2988, 0.9083], ["O", "1a", 0.6431, 0.7095, 0.3977], ["O", "1a", 0.7792, 0.5521, 0.7764], ["O", "1a", 0.791, 0.1241, 0.7137], ["O", "1a", 0.784, 0.207, 0.3554]], "relaxed_in": "r²SCAN+U (U = 2.5 eV on Fe)", "starting_structure": "a calculated one from the Materials Project"}, "ground_state": {"method": "r²SCAN+U", "program": "dft", "energy_above_hull_meV_per_atom": 2}, "notes_on_the_results": {"notes": ["The lowest orders that were compared lie within 1 meV per magnetic atom of each other, so in this method the crystal would order only below about 10 K, if at all, unless other pairs of spins couple more strongly.", "The magnetic order is undecided, since the lowest states are too close to rank with confidence. One of them has opposed spins and no net moment, and the values are for another.", "This is the lowest state found from nine collinear starts. With the full k-points, and relaxed only where that promised a gain, the best other state, in which the share of Fe–Fe pairs that are opposed is all at 4.58 Å, none at 5.85 Å and none at 8.22 Å, lies within 0.1 meV per Fe of it. The gap depends on the order: in r²SCAN+U and on the same k-points, another state, with opposed spins and no net moment, has a gap that is 0.07 eV wider.", "The electrons with a U may settle in several states, and this is the lowest that a search found in this cell."]}}